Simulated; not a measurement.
{"formula": "CdSnP2", "space_group": "I-42d", "property": "surface energy and band edges", "of": {"face": "(0 0 1)", "terminations": ["2 P, with CdSn at 1.44 Å beneath it as cut", "CdSn, with 2 P at 1.44 Å beneath it as cut"]}, "method": {"name": "r²SCAN+rVV10 on a slab", "program": "dft"}, "notes": ["The cut breaks 5.7 Cd–P (2.56 Å) and 5.7 Sn–P (2.52 Å) bonds per nm², for the two new faces together.", "The slab's two sides differ, so its energy and stress are their means, and any pair of numbers is in the order of the terminations.", "The slab is bare and stoichiometric. A learned potential (PET-OMat) chose its cut.", "The values leave out spin–orbit coupling."], "caution": "Some of these results are doubtful; see the notes after them.", "values": {"mean_surface_energy_J_per_m2": null, "ionisation_energy_eV": null, "electron_affinity_eV": null}, "structure": {"cell": {"a": 5.911, "c": 11.551}, "sites": [["Cd", "4a", 0, 0, 0], ["Sn", "4b", 0, 0, 0.5], ["P", "8d", 0.2571, 0.25, 0.125]], "relaxed_in": "r²SCAN+rVV10", "starting_structure": "a calculated one from the Materials Project", "slab": {"atoms": 32, "thickness_A": 23.1, "surface_cell": {"a": 5.91, "b": 5.91, "gamma": 90.0}}}, "ground_state": {"method": "r²SCAN+rVV10", "program": "dft", "energy_above_hull_meV_per_atom": 0, "magnetic_order": "none"}, "notes_on_the_results": {"notes": ["As cut, the slab has an electric field inside, from a polar cut or from charge that passes between its sides, and it wasn't relaxed. Another termination of this face needn't have one. Such a field tilts a slab's levels, and makes its energy depend on its thickness. So its figures are unreliable, and none is given as a value.", "The remaining notes are on the crystal's structure and ground state.", "At its size, the gap in r²SCAN+rVV10 is typically 20 to 40% too narrow, by our tests, and can be under half the real one."], "on_the_method": {"known_error": "None applies, since it gives no value."}}, "run_times": {"this_property": ["The learned potential PET-OMat, first guess at the structure, which DFT may not use (8 atoms): 10 s on 4 vCPUs (AMD EPYC).", "The learned potential PET-OMat, screening and relaxations of candidate slabs, 5 runs (at most 128 atoms): from 26 s (1 face) to 3.4 min (13 faces) on 16 vCPUs, summing to 6.3 min.", "r²SCAN+rVV10 relaxation in a fixed cell, 8 runs (cell with vacuum): from 99 s (24 atoms, 16 k-points, 3 steps) to 1.9 h (96 atoms, 8 k-points, 9 steps) on 16 vCPUs (AMD EPYC), summing to 4.0 h.", "r²SCAN+rVV10 single point, 24 runs: from 17 s (8 atoms, 1,200 k-points) to 30 min (64 atoms, 40 k-points, cell with vacuum) on 16 vCPUs, summing to 94 min.", "r²SCAN+rVV10 single point, 7 runs: from 17 s (8 atoms, 165 k-points) to 2.1 min (24 atoms, 9 k-points, cell with vacuum) on 4 vCPUs (AMD EPYC), summing to 5.0 min.", "r²SCAN+rVV10 single point with band energies, 4 runs (cell with vacuum): from 5.1 min (40 atoms, 16 k-points, bands at 20 k-points) to 22 min (96 atoms, 10 k-points, bands at 13 k-points) on 16 vCPUs, summing to 49 min.", "r²SCAN+rVV10 single point with band energies, 2 runs (8 atoms, bands at 1 k-point): 13 s (75 k-points) and 14 s (5×5×5 k-mesh) on 4 vCPUs (AMD EPYC).", "HSE06 single point, 3 runs: from 16 s (8 atoms, 75 k-points) to 46 min (48 atoms, 6 k-points, cell with vacuum) on 16 vCPUs (AMD EPYC), summing to 53 min.", "HSE06 single point (64 atoms, 3 k-points, cell with vacuum): 43 min on 32 vCPUs (AMD EPYC).", "HSE06 single point, unfinished (48 atoms, 6 k-points, cell with vacuum): 5.0 h on 16 vCPUs (AMD EPYC).", "Together these used 221 vCPU-hours.", "These runs were for 7 cuts of its faces together."]}}